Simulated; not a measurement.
{"formula": "YCrSnO6", "space_group": "Cc", "property": "effective masses", "method": {"name": "r²SCAN+U without spin–orbit coupling or phonons, as the bare bands' conductivity masses, averaged over each edge's carriers at 300 K", "program": "The DFT code and BoltzTraP2 26.3.1"}, "notes": ["A carrier's mass is the harmonic mean over directions.", "The distance to the next band is the least at one k-point, among the states within 0.1 eV of the edge.", "A density-of-states mass is that of one band with both spins which would hold as many carriers.", "The moments are held in their order, which a real crystal may have lost at 300 K. Another order, even of nearly the same energy, can halve or double a heavy mass.", "These masses can depend strongly on the U, and with the same U two codes differed by a quarter in one of our tests. Real carriers in such a crystal may hop as small polarons, which are left out.", "Coordinates of k are in the reciprocal axes of the conventional cell.", "The remaining notes are on the crystal's structure and ground state.", "r²SCAN+U can choose the wrong magnetic order, or give one to a crystal that really has none.", "With a U, an order of the d orbitals can distort a crystal far more than it really does."], "caution": "Some of these results are doubtful; see the notes after them.", "values": {"electron_mass_mₑ": 1.7, "electron_masses_by_direction_mₑ": {"along b": 1.1, "at 25° from [101]": 1.6, "at 8° from [10−1]": 4.2}, "electron_density_of_states_mass_mₑ": 1.1, "effective_density_of_conduction_states_at_300_K_per_cm3": 2.9e+19, "conduction_bottom_at": "Γ", "distance_to_the_next_conduction_band_of_its_spin_eV": 0.01, "distance_to_the_conduction_bottom_of_the_other_spin_eV": 1.28, "hole_mass_mₑ": 3.4, "hole_masses_by_direction_mₑ": {"along b": 2.2, "at 21° from a": 3.5, "at 7° from [101]": 7.6}, "hole_density_of_states_mass_mₑ": 3.4, "effective_density_of_valence_states_at_300_K_per_cm3": 1.6e+20, "valence_top_at": "near k = (0.62, 0, −0.23)", "distance_to_the_next_valence_band_of_its_spin_eV": 0.01, "distance_to_the_valence_top_of_the_other_spin_eV": 0.4}, "structure": {"cell": {"a": 5.182, "b": 8.875, "c": 9.619, "beta": 90.51}, "sites": [["Y", "4a", 0, 0.0051, 0], ["Cr", "4a", 0.0004, 0.3311, 0.2506], ["Sn", "4a", 0.4901, 0.1681, 0.2478], ["O", "4a", 0.1184, 0.4821, 0.3598], ["O", "4a", 0.1503, 0.1857, 0.3591], ["O", "4a", 0.1812, 0.1759, 0.8609], ["O", "4a", 0.2841, 0.3285, 0.1383], ["O", "4a", 0.3277, 0.3064, 0.6386], ["O", "4a", 0.3453, 0.0068, 0.6381]], "relaxed_in": "r²SCAN+U (U = 1 eV on Cr)", "starting_structure": "a calculated one from the Open Quantum Materials Database"}, "ground_state": {"method": "r²SCAN+U", "program": "dft", "energy_above_hull_meV_per_atom": 173, "magnetic_order": "ferromagnetic"}, "notes_on_the_results": {"notes": ["The gap of these bands, 0.37 eV, is well under HSE06's, 1.71, but HSE06 can overstate the gaps of such compounds, so either may be the nearer.", "The real crystal may be a metal, without these band edges.", "The remaining notes are on the crystal's structure and ground state.", "The crystal's relaxation began in space group P-31c with 18 atoms in the primitive cell, and didn't keep that symmetry.", "In our tests on oxides of tetravalent or pentavalent Cr, so narrow a gap in r²SCAN with a U was typically a quarter of HSE06's. So it may be several times too narrow, though the only one that we could set against measurement was too wide."], "on_the_method": {"known_error": "We have no test on magnets or on bands as narrow as its holes', whose masses depend strongly on the functional and the U, and whose real carriers often hop as small polarons."}}, "run_times": {"this_property": ["r²SCAN+U single point with band energies, 6 runs (18 atoms, 196 k-points, spin-polarised): from 22 s (bands at 1 k-point) to 77 s (bands at 320 k-points) on 16 vCPUs (AMD EPYC), summing to 5.3 min.", "BoltzTraP2, band interpolation and Boltzmann transport (18 atoms, 10 bands, 468 irreducible k-points): 11 s on 4 vCPUs (AMD EPYC).", "Together these used 86 vCPU-minutes."]}}